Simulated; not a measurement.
{"formula": "Ti2Au2In", "space_group": "P4/mbm", "property": "Mössbauer parameters", "of": {"nucleus": "197Au"}, "method": {"name": "r²SCAN", "program": "dft", "known_error": "Those of linear gold(I) were 11 to 38% too small, and those of square-planar gold(III) up to 1.9 mm/s off, most of all where the measured one is near zero. These runs use the DFT code's usual PAW data, as the ground state did."}, "notes": ["The hyperfine field rests on the calculated magnetic order, leaves out its orbital and dipolar parts, which can be as large, and isn't given as a value. It has hardly been tested at this nucleus, and may be several times off.", "Spin–orbit coupling is left out, which can move the gradients at and beside Au and In. In our tests it moved some heavy elements' by next to nothing, and Bi's in Bi₂Se₃ by over half.", "The gradients are those of the magnetic state, whose order, uneven filling of the orbitals or slight distortion can give a site a gradient or an asymmetry that the structure's symmetry forbids.", "The line was fitted to shifts from −1.47 to +2.45 mm/s, so one outside that range may be further off.", "The remaining notes are on the crystal's structure and ground state.", "r²SCAN can give a metal moments that are too large, or that the real one lacks, and can choose the wrong order."], "values": {"sites": {"Au": {"isomer_shift_mm_per_s": null, "quadrupole_splitting_mm_per_s": -1.15, "Vzz_1e21_V_per_m2": -10.8, "asymmetry": 0.0, "Vzz_axis": "at right angles to c (towards a neighbouring Au)", "contact_hyperfine_field_T": null}}}, "structure": {"cell": {"a": 7.55, "c": 3.22}, "sites": [["Ti", "4g", 0.1664, 0.6664, 0], ["Au", "4h", 0.3697, 0.8697, 0.5], ["In", "2b", 0, 0, 0.5]], "relaxed_in": "r²SCAN", "starting_structure": "a calculated one from the Alexandria database"}, "ground_state": {"method": "r²SCAN", "program": "dft", "energy_above_hull_meV_per_atom": 41, "magnetic_order": "antiferromagnetic"}, "notes_on_the_results": {"notes": ["The parameters are for atoms at rest. Velocities are for the γ ray of 77.3 keV. The splitting has the sign of eQVzz, for the ground level's tabulated quadrupole moment Q of +547 mb (Stone, IAEA, INDC(NDS)-0833, 2021).", "At Au the isomer shift comes out as +5.49 mm/s.", "At Au the calculation gives a contact hyperfine field of size 12.5 T.", "By Löwdin's projections in the DFT code, Au's d orbitals hold 9.55 electrons, and dxy + dx²−y² − (dxz + dyz)/2 − dz² is +0.04, with z along the axis of Vzz. These counts move charge from anions to cations, so they compare only between sites with like neighbours, and to about 0.03 electron. A positive imbalance makes Vzz more positive, but uneven p orbitals, which aren't counted, often outweigh it.", "The isomer shift is against a source in Pt, from the density at the nucleus by a straight line that is fitted to the measured shifts of 12 sites. It misses those by nearly a fifth of their range, so the shift isn't given as a value."]}, "run_times": {"this_property": ["r²SCAN single point with electric field gradients (10 atoms, 2,160 k-points, spin-polarised): 2.5 min on 16 vCPUs (Intel Xeon).", "r²SCAN single point with electric field gradients on a coarser k-mesh as a check (10 atoms, 1,000 k-points, spin-polarised): 5.2 min on 4 vCPUs (Intel Xeon).", "r²SCAN single point (10 atoms, 500 k-points, spin-polarised): 45 s on 16 vCPUs (AMD EPYC).", "Together these used 73 vCPU-minutes."]}}